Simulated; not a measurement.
{"formula": "C6H6AgNO3S", "space_group": "P2_1/c", "property": "electric field gradients and quadrupole couplings", "method": {"name": "r²SCAN+rVV10", "program": "dft", "known_error": "In our tests on 74 crystals, 83 quadrupole couplings of various elements lay typically 10% from the measured ones, and within 25% four times in five, though small ones can be far off."}, "notes": ["The gradients are for atoms at rest. Vzz is the tensor's principal value of largest size. A coupling is the size of eQVzz/h, for the isotope's tabulated quadrupole moment Q (Stone, IAEA, INDC(NDS)-0833, 2021). A site's number counts its element's sites in the structure's order.", "Our tests had no ²H, and no ¹⁴N in a molecule. Where water or a CH₃, NH₃ or NH₄ group turns, a measured coupling is an average, and can be far smaller.", "The remaining notes are on the crystal's structure and ground state.", "r²SCAN+rVV10 puts Cu's and Ag's filled d levels too high, so such a compound's gap is typically 0.6 to 1.1 eV too narrow, and can close."], "values": {"sites": {"Ag": {"Vzz_1e21_V_per_m2": -11.3, "asymmetry": 0.23}, "C1": {"Vzz_1e21_V_per_m2": -3.09, "asymmetry": 0.58}, "C2": {"Vzz_1e21_V_per_m2": -1.88, "asymmetry": 0.2}, "C3": {"Vzz_1e21_V_per_m2": 2.3, "asymmetry": 0.18}, "C4": {"Vzz_1e21_V_per_m2": 2.1, "asymmetry": 0.19}, "C5": {"Vzz_1e21_V_per_m2": 2.98, "asymmetry": 0.16}, "C6": {"Vzz_1e21_V_per_m2": 3.14, "asymmetry": 0.15}, "O1": {"Vzz_1e21_V_per_m2": 12.5, "asymmetry": 0.13, "isotope": "17O", "quadrupole_coupling_size_MHz": 7.71, "highest_NQR_line_MHz": 2.3}, "O2": {"Vzz_1e21_V_per_m2": 12.3, "asymmetry": 0.03, "isotope": "17O", "quadrupole_coupling_size_MHz": 7.64, "highest_NQR_line_MHz": 2.29}, "O3": {"Vzz_1e21_V_per_m2": 12.2, "asymmetry": 0.22, "isotope": "17O", "quadrupole_coupling_size_MHz": 7.56, "highest_NQR_line_MHz": 2.25}, "N": {"Vzz_1e21_V_per_m2": -5.52, "asymmetry": 0.56, "Vzz_axis": "at 68° to the line to its nearest atom, an H", "isotope": "14N", "quadrupole_coupling_size_MHz": 2.73, "highest_NQR_line_MHz": 2.42}, "H1": {"Vzz_1e21_V_per_m2": 3.26, "asymmetry": 0.14, "isotope": "2H", "quadrupole_coupling_size_MHz": 0.225, "highest_NQR_line_MHz": 0.177}, "H2": {"Vzz_1e21_V_per_m2": 3.12, "asymmetry": 0.14, "isotope": "2H", "quadrupole_coupling_size_MHz": 0.216, "highest_NQR_line_MHz": 0.169}, "H3": {"Vzz_1e21_V_per_m2": 2.77, "asymmetry": 0.09, "isotope": "2H", "quadrupole_coupling_size_MHz": 0.192, "highest_NQR_line_MHz": 0.148}, "H4": {"Vzz_1e21_V_per_m2": 2.79, "asymmetry": 0.06, "isotope": "2H", "quadrupole_coupling_size_MHz": 0.193, "highest_NQR_line_MHz": 0.148}, "H5": {"Vzz_1e21_V_per_m2": 2.84, "asymmetry": 0.08, "isotope": "2H", "quadrupole_coupling_size_MHz": 0.196, "highest_NQR_line_MHz": 0.151}, "H6": {"Vzz_1e21_V_per_m2": 2.89, "asymmetry": 0.05, "isotope": "2H", "quadrupole_coupling_size_MHz": 0.2, "highest_NQR_line_MHz": 0.152}, "S": {"Vzz_1e21_V_per_m2": -1.92, "asymmetry": 0.35, "isotope": "33S", "quadrupole_coupling_size_MHz": 3.21, "highest_NQR_line_MHz": 1.64}}}, "structure": {"cell": {"a": 9.104, "b": 8.778, "c": 9.383, "beta": 100.9}, "sites": [["Ag", "4e", 0.0398, 0.2173, 0.1153], ["C", "4e", 0.3257, 0.093, 0.6258], ["C", "4e", 0.3716, 0.615, 0.7571], ["C", "4e", 0.3812, 0.0334, 0.7633], ["C", "4e", 0.4224, 0.1648, 0.5476], ["C", "4e", 0.4265, 0.676, 0.8941], ["C", "4e", 0.4674, 0.5433, 0.6793], ["O", "4e", 0.1067, 0.5046, 0.7608], ["O", "4e", 0.1247, 0.7263, 0.2069], ["O", "4e", 0.1652, 0.5822, 0.5285], ["N", "4e", 0.1712, 0.0803, 0.5673], ["H", "4e", 0.127, -0.0101, 0.613], ["H", "4e", 0.1519, 0.0657, 0.4573], ["H", "4e", 0.3053, 0.522, 0.3231], ["H", "4e", 0.3513, 0.7319, 0.9546], ["H", "4e", 0.3789, 0.2103, 0.4403], ["H", "4e", 0.4221, 0.4945, 0.5744], ["S", "4e", 0.1792, 0.6202, 0.6827]], "relaxed_in": "r²SCAN+rVV10", "starting_structure": "a measured one from the Crystallography Open Database"}, "ground_state": {"method": "r²SCAN+rVV10", "program": "dft", "energy_above_hull_meV_per_atom": 235, "magnetic_order": "none"}, "notes_on_the_results": {"notes": ["By Löwdin's projections, N's p orbital along the axis of Vzz holds 1.65 electrons, and the two across it 1.29 each on average. These counts move charge from anions to cations, so they compare only between sites with like neighbours, and to about 0.03 electron. In our tests such counts followed large changes of a gradient, but not always those of about 10%."]}, "run_times": {"this_property": ["r²SCAN+rVV10 single point with electric field gradients (72 atoms, 60 k-points): 34 s on 16 vCPUs (AMD EPYC).", "r²SCAN+rVV10 single point (72 atoms, 60 k-points): 56 s on 16 vCPUs (AMD EPYC).", "Together these used 24 vCPU-minutes."]}}